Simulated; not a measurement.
{"formula": "LiCeSbO", "space_group": "P4/nmm", "property": "electric field gradients and quadrupole couplings", "method": {"name": "r²SCAN", "program": "dft", "known_error": "In our tests on 74 crystals, none a known magnet or with a U, 83 quadrupole couplings lay typically 10% from the measured ones, but small ones can be far off, and in four salts with nearly degenerate d orbitals Fe's Mössbauer splittings were mostly 1.6 to 3 times too large."}, "notes": ["The gradients are for atoms at rest. Vzz is the tensor's principal value of largest size. A coupling is the size of eQVzz/h, for the isotope's tabulated quadrupole moment Q (Stone, IAEA, INDC(NDS)-0833, 2021).", "Spin–orbit coupling is left out, which can move the gradients at and beside Ce and Sb. In our tests it moved some heavy elements' by next to nothing, and Bi's in Bi₂Se₃ by over half.", "The gradients are those of the magnetic state, whose order, uneven filling of the orbitals or slight distortion can give a site a gradient or an asymmetry that the structure's symmetry forbids. Where it makes a site's atoms differ, the largest is given. An NQR line leaves out the hyperfine field of that order, which would split it.", "The remaining notes are on the crystal's structure and ground state.", "r²SCAN leaves the 4f electron of trivalent Ce at the Fermi level, which can make an insulator a metal. A partly filled 4f shell has several states in r²SCAN, and a calculation can end in one that is up to 0.1 eV per atom above the lowest.", "r²SCAN can give a metal moments that are too large, or that the real one lacks, and can choose the wrong order."], "caution": "Some of these results are doubtful; see the notes after them.", "values": {"sites": {"Li": {"Vzz_1e21_V_per_m2": -0.06, "asymmetry": 0.63, "isotope": "7Li", "quadrupole_coupling_size_MHz": 0.055, "highest_NQR_line_MHz": 0.029}, "Ce": {"Vzz_1e21_V_per_m2": null}, "Sb": {"Vzz_1e21_V_per_m2": -18.9, "asymmetry": 0.95, "Vzz_axis": "along c", "isotope": "121Sb", "quadrupole_coupling_size_MHz": 248, "highest_NQR_line_MHz": 66.2}, "O": {"Vzz_1e21_V_per_m2": -0.42, "asymmetry": 0.16, "isotope": "17O", "quadrupole_coupling_size_MHz": 0.257, "highest_NQR_line_MHz": 0.077}}}, "structure": {"origin_choice": 2, "cell": {"a": 4.039, "c": 10.03}, "sites": [["Li", "2a", 0.75, 0.25, 0], ["Ce", "2c", 0.25, 0.25, 0.3808], ["Sb", "2c", 0.25, 0.25, 0.8073], ["O", "2b", 0.75, 0.25, 0.5]], "relaxed_in": "r²SCAN", "starting_structure": "a calculated one from the Alexandria database"}, "ground_state": {"method": "r²SCAN", "program": "dft", "energy_above_hull_meV_per_atom": 34, "magnetic_order": "antiferromagnetic"}, "notes_on_the_results": {"notes": ["In 10²¹ V/m², Vzz comes out as +8.35 (asymmetry 0.49) at Ce. That isn't given as a value, since the f shell may be partly filled, and this calculation can't be relied on for which of its orbitals are filled.", "By Löwdin's projections, Sb's p orbital along the axis of Vzz holds 1.50 electrons, and the two across it 1.30 each on average. These counts move charge from anions to cations, so they compare only between sites with like neighbours, and to about 0.03 electron. In our tests an imbalance of under 0.2 electron followed the gradient poorly.", "At Li and O, a coarser mesh of k-points may change the gradient by up to a quarter, or by 0.04 × 10²¹ V/m² where it is small.", "Where the asymmetry is near 1, Vzz's sign and axis say little.", "The remaining notes are on the crystal's structure and ground state.", "In its magnetic order, a distortion strains the crystal by up to 2.1% and shifts atoms by up to 0.07 Å, which is averaged out in the structure that is given."]}, "run_times": {"this_property": ["r²SCAN single point with electric field gradients, 2 runs (16 atoms, spin-polarised): 2.1 min (280 k-points) and 2.4 min (600 k-points) on 16 vCPUs (Intel Xeon).", "r²SCAN single point (16 atoms, 288 k-points, spin-polarised): 95 s on 16 vCPUs (Intel Xeon).", "Together these used 97 vCPU-minutes."]}}